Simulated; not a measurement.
{"material": "amorphous SiO₂/largely crystalline HfO₂ with an oxide layer of 50% Ag and 50% Lu, at 10.9×10¹⁴ cations/cm²", "family": "thinner and thicker dipole layers between amorphous silica and largely crystalline hafnia", "design": {"dopant": "Lu", "codopant": "Ag", "share": 50, "cations": 12}, "added_cations_1e14_per_cm2": {"Ag": 5.44, "Lu": 5.44}, "method": "Learned potentials made this structure. NEP89 quenched the two films, and PET-MAD relaxed them, and then, with every mass set to 25 u, melted the middle of the stack at 5000 K, held it at 3200 K for 4.5 ps, cooled it to 1400 K in 9 ps and then to 100 K, and relaxed it. r²SCAN at 500 eV (PAW, Γ point, dipole correction) then relaxed it for up to 12 steps, towards 0.12 eV/Å. Atoms tagged 0 stayed where the potentials put them, and those tagged 2 moved as one body. The undoped stacks' and crystalline oxides' values were calculated beforehand in the DFT code, with the same PAW files. A threshold shift is the vacuum step of a blank, which is the same stack with a layer of HfO₂, less this stack's. The blank's layer has as many cations as this one. What HSE06 adds to the blank is taken from a blank with eight. No cell was tested for whether bonds still join the silica to the hafnia.", "check_against_measurements": "At this dose the method failed its check. With La, Al and Y, mean shifts from the blank were 0.37 V off, where predicting no shift gives 0.29, though the three came out in the measured order. From the stack with no layer, which wasn't the check's zero, they were 0.20 V off. The measured values were interpolated or scaled from other doses, and the other elements and quantities are unchecked at this one. No measured shift was compared for Ag. No measured shift was compared for Lu.", "limits": "There is no silicon channel, gate metal or fixed charge, and the layer was put at the interface by hand. The potentials have no explicit long-range electrostatics. PET-MAD's energies favour large dipoles more than r²SCAN's do, so it probably exaggerates differences between layers. The slab's free faces can set its gap. The melt's height is fixed by an assumed volume for each oxide, which the added thickness mostly repeats.", "note": "This is one small glass. Its step scatters from glass to glass by 0.6 to 1.2 V, depending on the layer, so only the mean of many is a prediction. A state's shares are as the DFT code divides it among the atoms, and another division would give other shares.", "zero_of_the_shifts": "The blank only adds HfO₂ to HfO₂, which should shift nothing, yet its vacuum step lies 0.41 ± 0.05 V from that of the stack with no layer, for an unknown cause. So the zero of these shifts is unsure by about that much, and those from the blank were mostly more negative than the measured ones.", "threshold_shift_of_all_cells_V": {"mean": -1.001, "standard_error": 0.092, "cells": 122, "mean_from_the_stack_with_no_layer": -0.573}, "r2SCAN": {"vacuum_step_hafnia_less_silica_eV": -1.542, "slab_gap_eV": 2.614, "highest_filled_state_shares": {"Si": 0.04, "O": 0.54, "Hf": 0.0, "Lu": 0.0, "Ag": 0.42}, "lowest_empty_state_shares": {"Si": 0.03, "O": 0.41, "Hf": 0.02, "Lu": 0.04, "Ag": 0.5}, "threshold_shift_V": -0.387, "largest_force_left_eV_per_angstrom": 0.078, "dopants": {"Ag": {"effective_coordination_number": 3.05, "oxygen_bond_angstrom": 2.31, "share_of_its_oxygens_on_Si": 0.88, "share_of_its_oxygens_on_Hf": 0.12}, "Lu": {"effective_coordination_number": 4.87, "oxygen_bond_angstrom": 2.17, "share_of_its_oxygens_on_Si": 0.39, "share_of_its_oxygens_on_Hf": 0.57}}, "Si_O_Si_bridges": 40, "oxygens_on_one_Si": 16, "O_O_bonds": 0}, "structure_from_the_learned_potentials": {"cell_angstrom": [10.5, 10.5, 30.0], "elements": "Si Si O O Si O O Si O Si Si Si O O O O Si Si O O O O Si O O O O O Si O Si O O O O O Si O Si O Si O O O O O O O O O Si O Si Si Si Si O Si O O O O O Si Si O O O O O O Si O Hf O Hf O O O O O O O O O Hf O Hf Hf O O O O O O Hf Hf O Hf Hf O O O O O O Hf Hf O Hf Hf Hf O O Hf O Hf O O Hf O Hf O O Hf Hf O Hf O O O O O O Hf O O O O Hf O Hf O O O Lu Lu O O O O O Lu O Ag Ag O Ag Lu O Ag Lu O O Ag Lu Ag O", "tags": "011000010001101000101101010110100101011010111000000101110001111011010101222121111121211212211212111121122221112122212222222212112221112211221111111111111111111111111111", "positions_angstrom": [[4.136, 7.156, 6.405], [6.999, 0.028, 11.861], [8.499, 5.421, 10.876], [8.192, 3.64, 8.724], [0.783, 10.255, 6.057], [3.46, 0.611, 9.09], [5.888, 6.121, 8.624], [4.092, 6.281, 11.762], [10.328, 5.417, 8.002], [1.398, 2.364, 6.551], [1.23, 7.497, 5.976], [6.31, 5.35, 13.752], [7.797, 2.885, 11.108], [1.045, 3.868, 6.127], [2.19, 3.214, 9.705], [9.166, 0.664, 8.922], [3.33, 0.616, 7.482], [4.938, 7.411, 9.021], [5.524, 6.123, 12.539], [4.761, 0.127, 6.943], [6.514, 3.796, 13.36], [9.848, 7.518, 12.274], [5.347, 4.935, 7.602], [0.491, 1.32, 10.53], [4.253, 4.158, 8.511], [5.375, 5.496, 15.038], [7.31, 9.97, 7.158], [9.436, 7.577, 9.371], [9.536, 9.013, 16.33], [4.71, 5.647, 6.286], [8.64, 3.996, 10.239], [0.608, 2.029, 7.932], [0.932, 1.259, 5.422], [8.549, 0.088, 11.324], [3.703, 7.352, 7.964], [3.704, 4.882, 11.038], [5.804, 9.42, 7.227], [4.566, 2.469, 10.545], [10.269, 7.838, 10.79], [8.168, 1.87, 6.777], [9.814, 0.234, 10.34], [9.794, 10.191, 6.654], [6.907, 1.258, 12.94], [5.828, 0.213, 10.721], [2.869, 6.811, 12.651], [0.265, 6.257, 5.533], [1.03, 7.616, 7.606], [5.348, 8.243, 6.159], [2.071, 10.156, 7.076], [5.714, 8.797, 8.73], [7.937, 3.423, 7.15], [10.259, 3.685, 10.143], [8.584, 0.428, 7.401], [0.739, 2.563, 9.525], [3.7, 3.687, 9.95], [1.812, 4.698, 16.132], [6.418, 3.913, 6.973], [10.377, 4.962, 6.44], [2.784, 7.264, 5.549], [4.462, 7.361, 10.558], [10.197, 8.809, 14.834], [1.018, 6.828, 10.23], [9.002, 2.98, 13.429], [0.256, 6.779, 8.771], [4.311, 0.855, 10.523], [6.944, 9.092, 12.618], [2.973, 2.084, 6.852], [7.909, 8.85, 15.861], [0.846, 8.879, 5.206], [0.83, 4.754, 14.841], [8.918, 4.305, 6.195], [7.597, 2.738, 12.71], [3.364, 0.339, 24.73], [9.984, 7.336, 23.266], [5.85, 2.087, 22.966], [8.364, 5.605, 20.665], [5.848, 5.586, 22.973], [4.428, 7.332, 21.063], [6.854, 5.594, 19.164], [7.222, 3.876, 20.959], [4.263, 5.545, 19.022], [9.671, 0.427, 21.129], [0.599, 9.085, 22.974], [9.698, 7.345, 21.112], [0.597, 5.587, 22.979], [0.182, 7.494, 19.147], [5.474, 3.745, 17.391], [2.071, 2.087, 24.358], [5.722, 0.335, 19.485], [8.613, 3.835, 24.735], [8.574, 2.092, 22.77], [6.143, 0.693, 17.347], [7.144, 0.313, 20.913], [3.326, 2.094, 22.774], [4.436, 0.387, 21.108], [9.984, 3.837, 23.263], [2.972, 2.014, 20.585], [6.926, 2.132, 19.2], [0.368, 3.706, 19.219], [8.339, 2.113, 20.737], [5.849, 9.086, 22.971], [9.503, 2.142, 19.006], [9.736, 3.761, 21.086], [3.325, 9.085, 22.777], [3.362, 3.836, 24.732], [8.571, 5.586, 22.778], [2.07, 5.585, 24.363], [2.966, 9.04, 20.545], [2.64, 6.124, 16.306], [8.237, 9.083, 20.739], [2.07, 9.085, 24.361], [4.516, 5.456, 16.773], [8.613, 0.339, 24.725], [8.611, 7.336, 24.736], [7.319, 9.085, 24.359], [9.527, 9.093, 19.293], [9.987, 0.337, 23.258], [6.172, 3.835, 24.784], [3.321, 5.586, 22.776], [7.321, 2.087, 24.355], [3.361, 7.336, 24.731], [4.737, 0.337, 23.26], [6.174, 0.338, 24.784], [0.921, 3.835, 24.79], [3.14, 5.576, 20.707], [7.319, 5.585, 24.361], [5.35, 7.26, 17.307], [5.79, 3.863, 19.45], [0.924, 0.338, 24.784], [0.921, 7.338, 24.794], [6.171, 7.337, 24.787], [1.94, 0.258, 20.823], [4.178, 10.388, 15.859], [1.629, 9.051, 18.854], [4.733, 3.836, 23.259], [8.573, 9.083, 22.776], [4.456, 3.794, 21.054], [1.903, 7.12, 20.38], [0.599, 2.088, 22.971], [4.734, 7.334, 23.26], [4.308, 1.923, 19.023], [5.702, 7.339, 19.385], [7.16, 7.357, 20.868], [1.917, 4.008, 20.537], [10.143, 7.767, 17.196], [0.364, 0.315, 19.258], [9.218, 4.391, 14.874], [6.818, 9.071, 18.934], [9.684, 10.499, 17.022], [4.369, 9.179, 19.121], [9.83, 5.589, 19.227], [7.783, 6.02, 14.094], [4.327, 1.986, 16.872], [0.933, 4.41, 17.459], [7.254, 7.175, 10.976], [2.626, 9.352, 16.947], [8.507, 3.313, 16.381], [3.853, 0.117, 13.801], [8.188, 1.612, 17.33], [3.39, 0.372, 11.748], [0.872, 5.302, 12.377], [5.951, 9.203, 16.642], [0.205, 9.389, 10.605], [3.11, 3.664, 16.168], [2.5, 8.897, 11.946], [8.439, 8.083, 13.76], [1.602, 7.625, 14.537], [1.624, 2.062, 19.016]]}, "structure_after_r2SCAN": {"cell_angstrom": [10.5, 10.5, 30.0], "elements": "Si Si O O Si O O Si O Si Si Si O O O O Si Si O O O O Si O O O O O Si O Si O O O O O Si O Si O Si O O O O O O O O O Si O Si Si Si Si O Si O O O O O Si Si O O O O O O Si O Hf O Hf O O O O O O O O O Hf O Hf Hf O O O O O O Hf Hf O Hf Hf O O O O O O Hf Hf O Hf Hf Hf O O Hf O Hf O O Hf O Hf O O Hf Hf O Hf O O O O O O Hf O O O O Hf O Hf O O O Lu Lu O O O O O Lu O Ag Ag O Ag Lu O Ag Lu O O Ag Lu Ag O", "tags": "011000010001101000101101010110100101011010111000000101110001111011010101222121111121211212211212111121122221112122212222222212112221112211221111111111111111111111111111", "positions_angstrom": [[4.136, 7.156, 6.405], [6.952, 0.014, 11.786], [8.414, 5.394, 10.89], [8.192, 3.64, 8.724], [0.783, 10.255, 6.057], [3.46, 0.611, 9.09], [5.888, 6.121, 8.624], [4.041, 6.294, 11.721], [10.328, 5.417, 8.002], [1.398, 2.364, 6.551], [1.23, 7.497, 5.976], [6.223, 5.324, 13.664], [7.819, 2.834, 11.084], [1.045, 3.868, 6.127], [2.173, 3.206, 9.677], [9.166, 0.664, 8.922], [3.33, 0.616, 7.482], [4.938, 7.411, 9.021], [5.5, 6.097, 12.43], [4.761, 0.127, 6.943], [6.506, 3.776, 13.294], [9.818, 7.513, 12.252], [5.347, 4.935, 7.602], [0.456, 1.34, 10.543], [4.253, 4.158, 8.511], [5.218, 5.442, 14.895], [7.31, 9.97, 7.158], [9.436, 7.575, 9.374], [9.297, 9.103, 16.186], [4.71, 5.647, 6.286], [8.625, 3.988, 10.238], [0.608, 2.029, 7.932], [0.932, 1.259, 5.422], [8.518, 0.046, 11.298], [3.703, 7.352, 7.964], [3.62, 4.905, 11.007], [5.804, 9.42, 7.227], [4.538, 2.494, 10.558], [10.282, 7.848, 10.785], [8.168, 1.87, 6.777], [9.803, 0.233, 10.341], [9.794, 10.191, 6.654], [6.855, 1.219, 12.893], [5.807, 0.248, 10.645], [2.857, 6.829, 12.651], [0.265, 6.257, 5.533], [1.03, 7.616, 7.606], [5.348, 8.243, 6.159], [2.071, 10.156, 7.076], [5.714, 8.797, 8.73], [7.937, 3.423, 7.15], [10.248, 3.709, 10.143], [8.584, 0.428, 7.401], [0.715, 2.573, 9.523], [3.67, 3.698, 9.939], [1.602, 4.785, 15.99], [6.418, 3.913, 6.973], [10.377, 4.962, 6.44], [2.784, 7.264, 5.549], [4.418, 7.384, 10.537], [10.004, 8.943, 14.714], [1.022, 6.832, 10.228], [8.951, 2.882, 13.452], [0.256, 6.779, 8.771], [4.292, 0.884, 10.501], [6.836, 9.052, 12.479], [2.973, 2.084, 6.852], [7.682, 8.925, 15.701], [0.846, 8.879, 5.206], [0.654, 4.807, 14.682], [8.918, 4.305, 6.195], [7.574, 2.685, 12.675], [2.99, 0.373, 24.54], [9.61, 7.371, 23.077], [5.476, 2.122, 22.776], [8.025, 5.635, 20.473], [5.474, 5.621, 22.784], [4.08, 7.361, 20.881], [6.535, 5.622, 18.984], [6.877, 3.912, 20.792], [3.96, 5.574, 18.837], [9.321, 0.46, 20.94], [0.225, 9.119, 22.784], [9.348, 7.373, 20.927], [0.223, 5.622, 22.79], [-0.147, 7.515, 18.972], [5.207, 3.749, 17.234], [1.697, 2.122, 24.168], [5.393, 0.367, 19.313], [8.239, 3.87, 24.545], [8.2, 2.127, 22.581], [5.856, 0.733, 17.17], [6.796, 0.344, 20.74], [2.953, 2.128, 22.584], [4.09, 0.421, 20.919], [9.61, 3.871, 23.074], [2.625, 2.056, 20.389], [6.595, 2.164, 19.04], [0.032, 3.756, 19.014], [8.006, 2.144, 20.554], [5.475, 9.12, 22.781], [9.18, 2.18, 18.833], [9.393, 3.804, 20.893], [2.951, 9.119, 22.588], [2.988, 3.871, 24.543], [8.197, 5.62, 22.588], [1.696, 5.62, 24.173], [2.635, 9.074, 20.354], [2.449, 6.198, 16.12], [7.893, 9.116, 20.546], [1.696, 9.12, 24.172], [4.307, 5.481, 16.604], [8.239, 0.374, 24.535], [8.237, 7.371, 24.547], [6.945, 9.12, 24.169], [9.197, 9.111, 19.116], [9.613, 0.372, 23.068], [5.798, 3.87, 24.594], [2.948, 5.62, 22.587], [6.947, 2.122, 24.165], [2.988, 7.37, 24.542], [4.363, 0.372, 23.07], [5.8, 0.373, 24.594], [0.548, 3.87, 24.6], [2.806, 5.608, 20.514], [6.945, 5.62, 24.172], [5.115, 7.282, 17.132], [5.466, 3.897, 19.288], [0.55, 0.372, 24.595], [0.547, 7.373, 24.604], [5.797, 7.372, 24.597], [1.606, 0.296, 20.624], [3.902, 10.407, 15.743], [1.306, 9.074, 18.674], [4.359, 3.871, 23.069], [8.199, 9.117, 22.586], [4.099, 3.824, 20.871], [1.569, 7.143, 20.189], [0.225, 2.123, 22.781], [4.36, 7.369, 23.071], [3.976, 1.948, 18.843], [5.376, 7.368, 19.215], [6.812, 7.391, 20.691], [1.568, 4.059, 20.331], [9.853, 7.816, 17.024], [0.03, 0.347, 19.064], [9.057, 4.413, 14.799], [6.498, 9.109, 18.758], [9.431, 10.572, 16.902], [4.049, 9.202, 18.943], [9.487, 5.624, 19.033], [7.66, 6.032, 14.046], [4.04, 2.011, 16.701], [0.696, 4.545, 17.307], [7.256, 7.201, 10.898], [2.315, 9.397, 16.782], [8.289, 3.416, 16.346], [3.658, 0.174, 13.721], [7.881, 1.67, 17.167], [3.347, 0.385, 11.693], [0.869, 5.328, 12.373], [5.707, 9.226, 16.487], [0.213, 9.4, 10.604], [2.864, 3.726, 16.024], [2.511, 8.885, 11.943], [8.315, 8.081, 13.653], [1.418, 7.752, 14.49], [1.291, 2.11, 18.819]]}, "run_times": ["melt and quench of 2 cells with the learned potential PET-MAD, 64 runs (168 atoms): 2,308 to 5,326 s each on 4 vCPUs (AMD EPYC, Intel Xeon).", "r²SCAN relaxation, 125 runs (168 atoms): 147 to 1,434 s each on 16 vCPUs (AMD EPYC, Intel Xeon).", "HSE06 single point, 4 runs (168 atoms): 546 to 1,213 s each on 16 vCPUs (AMD EPYC, Intel Xeon)."]}